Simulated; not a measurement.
{"formula": "RbKMg2H6", "space_group": "P4/mmm", "property": "effective masses", "method": {"name": "r²SCAN without spin–orbit coupling or phonons, as the bare bands' conductivity masses, averaged over each edge's carriers at 300 K", "program": "The DFT code and BoltzTraP2 26.3.1", "known_error": "In our tests against HSE06 with spin–orbit coupling, r²SCAN's mean masses were 8% off for the electrons of 12 semiconductors and 13% off for the holes of nine, which were mostly too light."}, "notes": ["A carrier's mass is the harmonic mean over directions.", "The distance to the next band is the least at one k-point, among the states within 0.1 eV of the edge.", "The remaining notes are on the crystal's structure and ground state.", "The gap in r²SCAN is typically 20 to 30% too narrow, by our tests."], "structure": {"cell": {"a": 4.046, "c": 8.093}, "sites": [["Rb", "1a", 0, 0, 0], ["K", "1b", 0, 0, 0.5], ["Mg", "2h", 0.5, 0.5, 0.2551], ["H", "1c", 0.5, 0.5, 0], ["H", "1d", 0.5, 0.5, 0.5], ["H", "4i", 0, 0.5, 0.2564]], "relaxed_in": "r²SCAN", "starting_structure": "a calculated one, made by putting other elements into a structure from the Materials Project or the Crystallography Open Database and relaxing it with the learned potential PET-OMat"}, "values": {"electron_mass_mₑ": 0.37, "electron_density_of_states_mass_mₑ": 0.37, "effective_density_of_conduction_states_at_300_K_per_cm3": 5.6e+18, "conduction_bottom_at": "M", "distance_to_the_next_conduction_band_eV": 1.3, "hole_mass_mₑ": 0.75, "hole_masses_by_direction_mₑ": {"in the ab plane": 0.75, "along c": 0.76}, "hole_density_of_states_mass_mₑ": 1.7, "effective_density_of_valence_states_at_300_K_per_cm3": 5.7e+19, "valence_top_at": "Γ", "distance_to_the_next_valence_band_eV": 0.26}, "ground_state": {"method": "r²SCAN", "program": "dft", "energy_above_hull_meV_per_atom": 5, "magnetic_order": "none"}, "run_times": {"this_property": ["r²SCAN single point with band energies, 3 runs (10 atoms, 64 k-points): from 6 s (bands at 39 k-points) to 10 s (bands at 158 k-points) on 4 vCPUs (Intel Xeon), summing to 23 s.", "r²SCAN single point with band energies, 3 runs (10 atoms, 64 k-points): from 3 s to 4 s (both of those: bands at 320 k-points) on 16 vCPUs (AMD EPYC), summing to 11 s.", "BoltzTraP2, band interpolation and Boltzmann transport (10 atoms, 4 bands, 453 irreducible k-points): 15 s on 4 vCPUs (AMD EPYC).", "Together these used 5.5 vCPU-minutes."]}}